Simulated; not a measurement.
{"formula": "B6C", "space_group": "R-3m", "property": "quasiparticle band gap", "method": {"name": "G₀W₀ from HSE06, without phonons or spin–orbit coupling", "program": "dft"}, "notes": ["The DFT code gives the quasiparticle levels, and our own scripts extrapolate them in plane waves and k-points and interpolate them onto a denser mesh of k-points.", "Coordinates of k are in the reciprocal axes of the conventional cell."], "caution": "Some of these results are doubtful; see the notes after them.", "structure": {"cell": {"a": 5.541, "c": 12.218}, "sites": [["B", "18h", 0.1125, 0.8875, 0.3886], ["B", "18h", 0.1601, 0.8399, 0.1409], ["C", "6c", 0, 0, 0.1307]], "relaxed_in": "r²SCAN", "starting_structure": "a calculated one from the Open Quantum Materials Database"}, "values": {"band_gap_eV": 0.36, "gap_type": "direct, or nearly so", "valence_top_at": "Γ", "conduction_bottom_at": "Γ", "least_direct_gap_eV": 0.36, "numerical_error_eV": 0.05, "quasiparticle_weight_at_valence_top": 0.78, "quasiparticle_weight_at_conduction_bottom": 0.78, "gap_between_the_same_states_in_HSE06_eV": 0.17, "gap_between_the_same_states_with_bare_exchange_eV": 5.2}, "ground_state": {"method": "r²SCAN", "program": "dft", "energy_above_hull_meV_per_atom": 54, "band_gap_eV": 0.0, "magnetic_order": "none"}, "notes_on_the_results": {"notes": ["Other k-points, in another valley or along a flat band, lie so near an edge in energy that whether the gap is direct is too close to tell. Taken at face value, the valence band is about as high at a point near k = (0.3, 0.3, 0) as at Γ.", "On 128 k-points, with the screening and the empty bands cut off at 100 eV, G₀W₀'s gap is an unconverged 0.24 eV. Extrapolating the mesh, from 64 and 128 points, changes that by 0.00 eV. Extrapolating the basis, by runs with harder PAW files and cutoffs of up to 400 eV on a coarser mesh, and by a remainder that is fitted to higher cutoffs in small cells, changes it by +0.12 eV. The numerical error is about ±0.05 eV, mostly from the basis.", "A gap as narrow as HSE06's screens too strongly, and one step of GW from it is unreliable."], "on_the_method": {"known_error": "We have no test from so narrow a gap in HSE06, and in our tests on six crystals whose gaps in r²SCAN are too narrow to start from, G₀W₀ from HSE06 without spin–orbit coupling was 0.1 to 0.5 eV wider than the measured gap."}}, "run_times": {"this_property": ["G₀W₀@HSE06 quasiparticle energies with their ground state, 2 runs (14 atoms, 268 bands, 100 eV screening cutoff): 9 s (4 k-points) and 32 s (4×4×4 k-mesh) on 4 vCPUs (AMD EPYC).", "G₀W₀@HSE06 quasiparticle energies with their ground state, 4 runs (14 atoms): from 9 s (4 k-points, 543 bands, 165 eV screening cutoff) to 20 s (4 k-points, 1,989 bands, 400 eV screening cutoff) on 16 vCPUs (AMD EPYC), summing to 54 s.", "r²SCAN single point with band energies (14 atoms, 484 k-points, bands at 12 k-points): 8 s on 4 vCPUs (AMD EPYC).", "Together these used 18 vCPU-minutes."]}}